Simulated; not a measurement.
{"formula": "Na4LiAt5", "space_group": "R-3m", "property": "refractive index and optical absorption", "method": {"name": "r²SCAN+rVV10 by independent particles, moved to HSE06's gap, without excitons, local fields, phonons or spin–orbit coupling", "program": "dft", "known_error": "In our tests on 54 crystals with direct gaps over 1.2 eV, it missed the refractive index measured below the gap by 3% on average, while Abbe numbers were about a quarter too high, and absorption near the edge was often only half the measured."}, "notes": ["The onsets rest on HSE06's gap, which is too narrow in such halides, and leave out excitons, which lower a real edge and so take back part of that error. In our tests on five, that gap lay from 1.5 eV under the measured edge of absorption to 0.3 above it.", "The remaining notes are on the crystal's structure and ground state.", "Nearly all the compounds of At from which the hull is built are copies of like elements' compounds, so a missing competing phase is likelier than usual.", "Spin–orbit coupling, left out unless a result names it, is strong in At. In our r²SCAN tests it raised four astatides' formation energies by 0.2 eV per At atom, lowered KAtF₄'s by as much, and narrowed the astatides' gaps by up to 0.9 eV.", "The gap in r²SCAN+rVV10 is typically 20 to 30% too narrow, by our tests.", "With spin–orbit coupling a gap in r²SCAN+rVV10 is usually too narrow, so it needn't be nearer the real one than the gap without."], "caution": "Some of these results are doubtful; see the notes after them.", "structure": {"cell": {"a": 4.591, "c": 56.613}, "sites": [["Na", "6c", 0, 0, 0.2007], ["Na", "6c", 0, 0, 0.3979], ["Li", "3a", 0, 0, 0], ["At", "3b", 0, 0, 0.5], ["At", "6c", 0, 0, 0.0986], ["At", "6c", 0, 0, 0.3032]], "relaxed_in": "r²SCAN+rVV10", "starting_structure": "a guess, made by putting other elements into another crystal's structure, with its cell estimated from like compounds, by learned potentials and a fit to DFT's volumes"}, "values": {"refractive_index_at_long_wavelengths": 2.02, "electronic_permittivity": 4.07, "refractive_index_at_589_nm": 2.1, "birefringence_at_long_wavelengths": 0.001, "birefringence_at_589_nm": 0.001, "abbe_number": 17, "onset_of_direct_absorption_at_1_per_μm_eV": 3.45, "onset_above_band_gap_eV": 0.02, "onset_of_direct_absorption_at_10_per_μm_eV": 4.46, "direct_absorption_at_589_nm_per_μm": 0, "efficiency_of_an_ideal_solar_cell_0.5_μm_thick_by_direct_absorption_percent": 1.4}, "ground_state": {"method": "r²SCAN+rVV10", "program": "dft", "energy_above_hull_meV_per_atom": 4, "magnetic_order": "none"}, "notes_on_the_results": {"notes": ["Every transition is moved up by 0.21 eV, which makes the least direct gap 3.43 eV, as in HSE06. That is also its band gap.", "The transition across r²SCAN+rVV10's least direct gap, at Γ, is allowed: its Kane energy 2|p|²/m is 12.56 eV, as a mean over polarisations (12 across c and 13 along c). That is summed over the 3 transitions within about 0.03 eV of the lowest.", "The polarisations' onsets lie close together: their spread, from where one reaches 1 per μm to where all do, is 0.01 eV.", "Up to 10 eV, the mean ε₂, smoothed by 0.1 eV, has peaks of 9.9 at 6.3 eV and 7.8 at 7.8 eV.", "Spin–orbit coupling, which is left out, narrows the least direct gap by 1.00 eV, and may move the onsets by as much. The Abbe number would be lower, with the edge so near to blue light. A solar cell's efficiency could be far from this one."]}, "run_times": {"this_property": ["HSE06 single point with band energies (10 atoms, 16 k-points, bands at 2 k-points): 49 s on 16 vCPUs (Intel Xeon).", "r²SCAN+rVV10 single point with independent-particle optics, 2 runs (10 atoms, 64 k-points): 42 s (1 k-point for the optics, 25 empty bands) and 6.1 min (60 empty bands, k·p interpolation between the k-points) on 4 vCPUs (Intel Xeon).", "Together these used 40 vCPU-minutes."]}}